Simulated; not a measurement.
{"formula": "MgTa2N4", "space_group": "Cmcm", "property": "phonon spectrum", "method": {"name": "harmonic phonons by finite displacements in r²SCAN", "program": "Our DFT code for the forces and phonopy 4.13 for the interpolation, with our own scripts for the force constants and sums", "known_error": "In our tests of r²SCAN, 11 of 136 crystals with a measured structure had an imaginary mode, and in 7 crystals whose lowest mode was at 20i to 73i cm⁻¹, VASP's lay within 9 cm⁻¹ of it."}, "notes": ["The force constants are from frozen waves at 14 distinct wavevectors, on a superlattice that is at least 12 Å across.", "The LO–TO splitting is from Born charges and ε∞ found by perturbation theory in our DFT code with r²SCAN.", "The optical frequencies at Γ are without the shift of the longitudinal modes.", "The zone's boundary is listed only where a wave doubles the cell.", "The dispersion's lines are in the reciprocal axes of the conventional cell, and run from Γ up to the wave that doubles the primitive cell. A point with * is interpolated, which is least sure for the lowest branches, and can make a real mode imaginary. At ζ = 0 the longitudinal modes have their shift for that direction.", "A negative frequency is an imaginary one.", "Wavevectors q are in the reciprocal axes of the conventional cell. After ≡ comes the shortest equivalent one.", "The values leave out spin–orbit coupling."], "caution": "Some of these results are doubtful; see the notes after them.", "values": {"has_imaginary_modes": true, "most_imaginary_frequency_cm-1": -31, "most_imaginary_at": "q = (1, 0, 0) ≡ (0, 1, 0)", "highest_frequency_cm-1": 874, "optical_frequencies_at_gamma_cm-1": [22, 60, 62, 62, 75, 108, 124, 153, 158, 161, 180, 192, 212, 214, 232, 247, 283, 327, 352, 383, 400, 414, 418, 473, 482, 516, 538, 540, 549, 551, 552, 555, 604, 629, 639, 660, 769, 817, 869], "highest_longitudinal_frequency_at_gamma_cm-1": 874, "frequencies_at_zone_boundary_cm-1": {"q = (1, 0, 0) ≡ (0, 1, 0)": [-31, 16, 43, 46, 70, 78, 90, 117, 120, 127, 154, 162, 180, 198, 205, 207, 289, 306, 309, 328, 329, 345, 377, 393, 428, 432, 448, 460, 482, 508, 534, 548, 569, 579, 587, 619, 622, 671, 713, 770, 814, 833], "q = (1, 0, 1/2) ≡ (0, 1, 1/2)": [-21, -21, 45, 45, 82, 82, 92, 92, 132, 132, 158, 158, 180, 180, 219, 219, 301, 301, 317, 317, 319, 319, 408, 408, 412, 412, 450, 450, 512, 512, 527, 527, 583, 583, 592, 592, 650, 650, 739, 739, 828, 828], "q = (0, 0, 1/2)": [24, 24, 51, 51, 57, 57, 89, 89, 118, 118, 140, 140, 193, 193, 203, 203, 216, 216, 304, 304, 356, 356, 411, 411, 416, 416, 492, 492, 535, 535, 543, 543, 554, 554, 586, 586, 645, 645, 759, 759, 872, 872], "q = (1/2, 1/2, 0)": [39, 59, 83, 88, 98, 125, 139, 147, 152, 155, 222, 228, 247, 249, 281, 291, 316, 333, 351, 353, 387, 398, 417, 430, 484, 503, 507, 515, 520, 534, 557, 562, 593, 600, 628, 630, 635, 637, 718, 769, 771, 816], "q = (1/2, 1/2, 1/2)": [54, 54, 89, 89, 109, 109, 142, 142, 154, 154, 226, 226, 248, 248, 286, 286, 324, 324, 351, 351, 401, 401, 422, 422, 481, 481, 512, 512, 526, 526, 577, 577, 599, 599, 611, 611, 644, 644, 733, 733, 804, 804]}, "dispersion_cm-1": {"(ζ, 0, 0)": {"ζ = 0": [0, 0, 0, 22, 60, 62, 62, 108, 124, 151, 153, 158, 161, 180, 192, 214, 232, 247, 283, 327, 352, 383, 400, 414, 418, 473, 482, 516, 536, 538, 540, 549, 552, 555, 604, 629, 639, 660, 716, 769, 817, 869], "ζ = 1/2": [-30, 82, 87, 94, 97, 120, 127, 151, 155, 158, 223, 223, 246, 249, 280, 296, 321, 322, 351, 354, 390, 398, 423, 429, 483, 496, 509, 517, 520, 534, 553, 567, 590, 600, 631, 631, 634, 635, 720, 769, 771, 816], "ζ = 1": [-31, 16, 43, 46, 70, 78, 90, 117, 120, 127, 154, 162, 180, 198, 205, 207, 289, 306, 309, 328, 329, 345, 377, 393, 428, 432, 448, 460, 482, 508, 534, 548, 569, 579, 587, 619, 622, 671, 713, 770, 814, 833]}, "(0, ζ, 0)": {"ζ = 0": [0, 0, 0, 22, 60, 62, 62, 75, 108, 124, 153, 159, 161, 180, 192, 212, 214, 232, 247, 292, 327, 383, 392, 414, 418, 473, 482, 516, 520, 538, 549, 551, 552, 555, 604, 613, 639, 660, 695, 773, 817, 869], "ζ = 1/2": [-19, 20, 51, 52, 56, 65, 104, 108, 120, 122, 132, 161, 166, 175, 214, 217, 246, 249, 295, 297, 312, 384, 387, 409, 421, 472, 480, 488, 492, 502, 521, 550, 572, 580, 603, 613, 626, 666, 706, 771, 816, 848], "ζ = 1": [-31, 16, 43, 46, 70, 78, 90, 117, 120, 127, 154, 162, 180, 198, 205, 207, 289, 306, 309, 328, 329, 345, 377, 393, 428, 432, 448, 460, 482, 508, 534, 548, 569, 579, 587, 619, 622, 671, 713, 770, 814, 833]}, "(0, 0, ζ)": {"ζ = 0": [0, 0, 0, 22, 60, 62, 62, 75, 124, 153, 158, 161, 168, 180, 192, 212, 214, 232, 283, 327, 340, 352, 400, 414, 418, 423, 482, 516, 538, 540, 541, 549, 551, 552, 555, 604, 629, 660, 748, 769, 869, 874], "ζ = 1/4*": [18, 23, 29, 48, 58, 59, 61, 90, 116, 143, 144, 149, 180, 191, 196, 210, 214, 225, 290, 318, 348, 355, 403, 414, 417, 420, 485, 507, 536, 538, 540, 547, 553, 555, 568, 599, 634, 656, 752, 766, 870, 873], "ζ = 1/2": [24, 24, 51, 51, 57, 57, 89, 89, 118, 118, 140, 140, 193, 193, 203, 203, 216, 216, 304, 304, 356, 356, 411, 411, 416, 416, 492, 492, 535, 535, 543, 543, 554, 554, 586, 586, 645, 645, 759, 759, 872, 872]}}, "density_of_states": {"bin_width_cm-1": 50, "percent_of_modes": [2, 10, 9, 8, 7, 5, 5, 6, 6, 6, 9, 7, 7, 3, 3, 2, 4, 0], "percent_imaginary": 0.2}, "mean_frequency_cm-1": null, "zero_point_energy_meV_per_atom": null, "vibrational_entropy_J_per_K_mol_atoms": null, "isochoric_heat_capacity_J_per_K_mol_atoms": null}, "structure": {"cell": {"a": 3.017, "b": 9.892, "c": 10.418}, "sites": [["Mg", "4c", 0, 0.1127, 0.25], ["Ta", "8f", 0, 0.3682, 0.0811], ["N", "4a", 0, 0, 0], ["N", "4c", 0, 0.4583, 0.25], ["N", "8f", 0, 0.2631, 0.6142]], "relaxed_in": "r²SCAN", "starting_structure": "a calculated one from the Alexandria database"}, "ground_state": {"method": "r²SCAN", "program": "our DFT code", "energy_above_hull_meV_per_atom": 89, "magnetic_order": "none"}, "notes_on_the_results": {"notes": ["There are imaginary modes at 4 of the 14 wavevectors that were calculated. The lowest calculated mode is 31i cm⁻¹ at the zone-boundary point q = (1, 0, 0) ≡ (0, 1, 0). It has 94% of its kinetic energy on Ta, and moves the atoms mostly along a. Ta moves furthest. So the crystal would distort at 0 K, unless zero-point motion prevents it. Heat can make such a structure stable, which harmonic phonons can't show.", "The sums over the modes don't count as values, since they need every mode to be real. With every imaginary mode, which is 0.2% of all, taken as a real one of the same size, the sums over the zone give a mean frequency of 382 cm⁻¹, a zero-point energy of 71.0 meV per atom, and at 298 K an entropy of 19.7 and a heat capacity of 18.4 J/(K·mol of atoms). The lowest gap in the spectrum runs from 672 to 695 cm⁻¹.", "The remaining notes are on the crystal's structure and ground state.", "At its size, the gap in r²SCAN is typically 20 to 40% too narrow, by our tests, and can be under half the real one."]}, "run_times": {"this_property": ["Our DFT code, r²SCAN single point (14 atoms, 384 k-points): 30 s on 4 vCPUs (AMD EPYC).", "Our DFT code, r²SCAN single point, 134 runs: from 20 s (14 atoms, 384 k-points) to 3.5 min (56 atoms, 96 k-points) on 16 vCPUs, summing to 3.1 h.", "Our DFT code, r²SCAN DFPT permittivity and Born charges with their ground state (14 atoms, 180 k-points, 900-point k-mesh for the density and further k-points of its own for the field's response): 65 s on 16 vCPUs (AMD EPYC).", "phonopy, phonon spectrum and thermal properties from given force constants (14 atoms): 12 s on 4 vCPUs (Intel Xeon).", "phonopy, phonon density of states from given force constants (14 atoms): 6 s on 4 vCPUs (Intel Xeon).", "phonopy, phonon dispersion from given force constants (14 atoms): 2 s on 4 vCPUs (Intel Xeon).", "Together these used 50 vCPU-hours."]}}